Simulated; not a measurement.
{"material": "amorphous Al₆₃Y₂₀Zr₁₇ oxide", "family": "amorphous high-κ oxides", "design": {"base": "Al", "second": "Y", "second_percent": 20, "third": "Zr", "third_percent": 17, "fourth": null, "fourth_percent": 0, "nitrogen": 0}, "nominal_atomic_percent": {"Al": 24.37, "O": 61.32, "Y": 7.74, "Zr": 6.58}, "method": "One cell of this glass, which learned potentials quenched from the melt and DFT then relaxed. One cell's values scatter about the glass's. Springs kept the hot anions from pairing. So fast a quench leaves more disorder than a real glass has, and the composition may really crystallise or unmix. VASP then calculated the cells in r²SCAN+rVV10 at one k-point, without spin. A cell counts as relaxed if no force is over 0.15 eV/Å. A learned potential proposes how the ions follow a strain or a field, and directions in which it slides are pinned. That can leave one cell's modulus a fifth too high. The moduli are Voigt's averages, an upper bound. Neighbours are counted within 1.32 times the cation's usual distance to its three nearest anions, and their means are over the cations. The mean bond length averages each kind of bond's median. The formation energy is from the elements' crystals and molecules, whose runs had their own cutoff and k-meshes, with no correction. The electrons' responses are plain r²SCAN's. The spectrum is of independent electrons on a finer mesh, with the empty bands raised by HSE06's shift. Tauc's line is fitted where α is 30,000 to 200,000 per cm, and no gap is given where it ends well below the cells' lowest transitions. The index is at 633 nm, from ε∞ in a finite field, with that spectrum's dispersion.", "check_against_measurements": {"summary": "Against measurements on dense films and bulk glasses of oxides and oxynitrides, this method's mean error, and its root-mean-square error in a change, were: density 1% low and 5% (45 cases); Young's modulus 18% low and 21% (29 cases); index 1% high and 3% (34 cases); dielectric constant κ 3% low and 37% (76 cases); Tauc gap 13% low and 23% (31 cases, and 1 with no value). Over amorphous materials of all sorts, they were 1% high and 2% for 50 bond lengths, and 1% high and 13% for 53 coordination numbers. No formation energy or thermal conductivity was compared.", "properties": {"density": {"bar": "met", "least_change_taken_as_resolved": "12%"}, "Young's modulus": {"bar": "missed, with an error in a change of 21% (23% among films), against a bar of 11% and 64% for predicting no change", "least_change_taken_as_resolved": "26%"}, "refractive index": {"bar": "missed, with an error in a change of 4.1% among films, against a bar of 3.5% and 19% for predicting no change", "least_change_taken_as_resolved": "7%"}, "dielectric constant κ": {"bar": "missed, with an error in a change of 37% (45% among films), against a bar of 15% and 90% for predicting no change", "least_change_taken_as_resolved": "57%"}, "Tauc gap": {"bar": "missed, with an error in a change of 23%, against a bar of 9% and 39% for predicting no change", "least_change_taken_as_resolved": "26%"}, "mean bond length": {"bar": "missed, with an error in a change of 2.7% among films, against a bar of 2% and 22% for predicting no change", "least_change_taken_as_resolved": "4%"}, "mean coordination number": {"bar": "missed, with an error in a change of 13% (15% among films), against a bar of 10% and 69% for predicting no change", "least_change_taken_as_resolved": "17%"}}}, "atoms_in_the_cell": {"Al": 24, "O": 60, "Y": 8, "Zr": 6}, "density_g_per_cm3": 4.263, "youngs_modulus_gpa": 147.541, "mean_coordination": 5.395, "mean_bond_length_angstrom": 2.023, "formation_energy_ev_per_atom": -3.448, "static_dielectric_constant": 14.964, "refractive_index": 1.874, "tauc_gap_ev": 5.689, "bulk_modulus_gpa": 129.192, "shear_modulus_gpa": 56.328, "electronic_dielectric_constant": 3.435, "hse06_gap_between_levels_at_gamma_ev": 5.726, "failures": [], "structure_from_the_learned_potential": {"cubic_cell_side_angstrom": 10.374, "positions_angstrom": {"Al": [[9.425, 1.953, 9.282], [9.799, 4.779, 8.913], [8.917, 0.572, 2.043], [4.252, 9.487, 4.948], [7.034, 0.012, 10.194], [1.612, 1.065, 4.745], [4.845, 5.74, 9.378], [0.353, 6.027, 1.841], [3.74, 5.732, 1.715], [2.856, 7.726, 3.387], [5.374, 2.268, 9.599], [1.918, 1.626, 8.167], [10.189, 2.915, 1.421], [2.571, 3.422, 0.205], [7.073, 2.602, 1.831], [8.197, 7.709, 1.548], [5.781, 10.131, 7.392], [2.377, 4.311, 7.505], [2.201, 9.573, 6.75], [9.503, 2.625, 6.151], [4.556, 3.217, 3.794], [4.585, 2.466, 6.624], [6.898, 4.931, 0.465], [1.626, 6.3, 9.684]], "O": [[0.627, 2.472, 5.23], [2.156, 7.875, 7.12], [0.131, 5.932, 0.105], [9.918, 1.235, 0.661], [1.049, 5.406, 8.209], [8.829, 5.813, 7.778], [3.505, 9.516, 3.215], [0.638, 10.145, 6.023], [9.44, 3.234, 7.818], [7.345, 4.407, 2.128], [1.388, 7.956, 4.39], [1.849, 3.158, 9.016], [5.131, 3.598, 5.416], [3.957, 2.376, 0.268], [2.075, 0.037, 0.497], [7.952, 6.394, 0.401], [5.848, 2.285, 3.086], [2.77, 5.207, 0.208], [0.3, 0.931, 8.423], [9.189, 8.279, 5.527], [5.427, 3.009, 8.041], [2.0, 6.296, 2.514], [5.176, 5.395, 0.702], [9.543, 7.011, 2.697], [8.781, 2.376, 2.562], [1.894, 7.964, 9.977], [8.673, 10.372, 3.738], [8.326, 0.519, 9.111], [6.678, 3.01, 0.148], [7.044, 7.831, 2.863], [7.483, 5.778, 4.869], [3.778, 5.206, 8.091], [7.23, 0.74, 1.417], [2.827, 2.601, 6.897], [10.251, 5.145, 4.953], [4.12, 7.466, 1.984], [6.525, 5.263, 9.011], [1.066, 0.27, 3.224], [7.222, 9.143, 7.186], [9.611, 8.415, 8.508], [4.616, 10.308, 1.085], [4.568, 9.016, 6.733], [2.431, 5.315, 5.961], [5.635, 0.438, 9.085], [9.375, 9.186, 1.561], [6.91, 8.713, 0.323], [5.871, 9.696, 4.235], [5.529, 1.033, 6.239], [4.083, 7.595, 4.742], [8.14, 3.307, 5.216], [8.543, 1.158, 6.345], [4.701, 7.441, 8.951], [5.986, 6.597, 6.754], [3.812, 4.57, 3.023], [9.518, 3.531, 10.216], [2.963, 0.16, 5.491], [3.014, 2.187, 3.85], [10.366, 4.415, 2.448], [2.743, 0.093, 8.188], [1.637, 2.724, 1.507]], "Y": [[6.989, 7.812, 5.142], [0.319, 6.672, 6.373], [1.718, 4.255, 4.074], [6.917, 4.606, 6.809], [7.125, 1.254, 4.652], [3.664, 9.213, 9.766], [7.469, 7.311, 8.762], [0.252, 9.557, 10.123]], "Zr": [[2.916, 0.878, 1.977], [5.474, 8.963, 2.288], [9.256, 9.867, 7.149], [10.16, 8.919, 3.762], [3.955, 6.891, 6.75], [8.613, 4.672, 3.758]]}}, "structure_relaxed_by_dft": {"cubic_cell_side_angstrom": 10.374, "positions_angstrom": {"Al": [[9.421, 1.956, 9.276], [9.789, 4.789, 8.921], [8.933, 0.564, 2.044], [4.245, 9.481, 4.944], [7.033, 0.021, 10.195], [1.6, 1.048, 4.75], [4.863, 5.749, 9.371], [0.352, 6.023, 1.838], [3.731, 5.731, 1.71], [2.854, 7.727, 3.379], [5.362, 2.271, 9.604], [1.913, 1.633, 8.157], [10.192, 2.905, 1.421], [2.566, 3.412, 0.213], [7.082, 2.597, 1.831], [8.196, 7.71, 1.544], [5.777, 10.139, 7.393], [2.379, 4.315, 7.511], [2.2, 9.576, 6.755], [9.5, 2.629, 6.147], [4.558, 3.218, 3.789], [4.583, 2.476, 6.621], [6.894, 4.926, 0.466], [1.629, 6.286, 9.678]], "O": [[0.621, 2.467, 5.221], [2.156, 7.878, 7.124], [0.125, 5.938, 0.1], [9.923, 1.228, 0.654], [1.041, 5.395, 8.209], [8.826, 5.82, 7.779], [3.509, 9.513, 3.212], [0.64, 10.151, 6.024], [9.435, 3.236, 7.818], [7.351, 4.404, 2.128], [1.392, 7.96, 4.392], [1.857, 3.158, 9.017], [5.131, 3.604, 5.41], [3.951, 2.367, 0.284], [2.09, 0.018, 0.515], [7.941, 6.39, 0.403], [5.846, 2.285, 3.076], [2.74, 5.192, 0.234], [0.296, 0.932, 8.419], [9.191, 8.283, 5.537], [5.397, 3.022, 8.052], [1.995, 6.311, 2.506], [5.165, 5.383, 0.692], [9.535, 6.994, 2.699], [8.791, 2.368, 2.562], [1.909, 7.949, 9.969], [8.66, 10.354, 3.734], [8.31, 0.537, 9.1], [6.673, 3.009, 0.15], [7.043, 7.832, 2.862], [7.5, 5.79, 4.875], [3.75, 5.243, 8.122], [7.246, 0.746, 1.414], [2.825, 2.61, 6.894], [10.257, 5.136, 4.961], [4.122, 7.463, 1.973], [6.533, 5.254, 9.006], [1.046, 0.263, 3.228], [7.215, 9.148, 7.188], [9.613, 8.421, 8.507], [4.644, 10.321, 1.083], [4.569, 9.018, 6.73], [2.443, 5.314, 5.967], [5.633, 0.442, 9.086], [9.388, 9.175, 1.56], [6.931, 8.722, 0.33], [5.866, 9.704, 4.239], [5.534, 1.047, 6.247], [4.079, 7.594, 4.736], [8.141, 3.312, 5.211], [8.545, 1.156, 6.335], [4.753, 7.457, 8.961], [5.978, 6.594, 6.751], [3.804, 4.564, 3.013], [9.521, 3.531, 10.217], [2.962, 0.157, 5.491], [3.019, 2.179, 3.849], [0.002, 4.409, 2.443], [2.736, 0.098, 8.196], [1.632, 2.705, 1.509]], "Y": [[6.984, 7.816, 5.147], [0.315, 6.68, 6.375], [1.722, 4.246, 4.088], [6.931, 4.611, 6.804], [7.121, 1.254, 4.648], [3.675, 9.209, 9.77], [7.456, 7.317, 8.767], [0.274, 9.548, 10.12]], "Zr": [[2.934, 0.887, 1.979], [5.476, 8.962, 2.29], [9.249, 9.867, 7.149], [10.159, 8.92, 3.764], [3.953, 6.893, 6.742], [8.624, 4.682, 3.756]]}}, "run_times": ["melt and quench on the learned potential PET-MAD-S 1.6 (with VASP's single points, to correct its pressure), 6 runs (98 to 101 atoms): 6,445 to 9,892 s each on 4 vCPUs (AMD EPYC).", "r²SCAN+rVV10 relaxation in VASP, 6 runs (98 to 101 atoms): 182 to 486 s each on 16 vCPUs (AMD EPYC, Intel Xeon).", "r²SCAN response to a field in VASP, 4 runs (98 to 101 atoms): 1,216 to 1,580 s each on 16 vCPUs (AMD EPYC).", "r²SCAN+rVV10 force constants in VASP, 4 runs (98 to 101 atoms): 576 to 770 s each on 16 vCPUs (AMD EPYC).", "r²SCAN+rVV10 elastic constants in VASP, 6 runs (98 to 101 atoms): 532 to 837 s each on 16 vCPUs (AMD EPYC, Intel Xeon).", "HSE06 levels in VASP, 4 runs (98 to 101 atoms): 164 to 246 s each on 16 vCPUs (AMD EPYC).", "r²SCAN optical spectrum in VASP, 4 runs (98 to 101 atoms): 543 to 967 s each on 16 vCPUs (AMD EPYC)."]}